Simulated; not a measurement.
{"formula": "Zr3O3N2", "space_group": "Cmcm", "property": "self-trapping of a carrier as a small polaron", "of": {"carrier": "electron"}, "method": {"name": "r²SCAN supercell at one k-point, searched from several distortions in PBEsol, with the carrier's self-interaction avoided by taking its energy from an orbital of the distorted, neutral cell and its forces from a run with a twentieth of it, and corrected for the cell's size", "program": "VASP 6.6.1, with our DFT code for the permittivities, and pydefect 0.10.1 for the correction", "known_error": "In 34 cases in oxides and halides, of which only three were free holes, it agreed with measurement on whether a carrier traps itself."}, "notes": ["The remaining notes are on the crystal's structure and ground state.", "The gap in r²SCAN is typically 20 to 30% too narrow, by our tests."], "caution": "Some of these results are doubtful; see the notes after them.", "structure": {"cell": {"a": 4.048, "b": 10.643, "c": 10.646}, "sites": [["Zr", "4c", 0, 0.1909, 0.25], ["Zr", "8f", 0, 0.1434, 0.5577], ["O", "4c", 0, 0.753, 0.25], ["O", "8f", 0, 0.0436, 0.1156], ["N", "8f", 0, 0.2987, 0.0789]], "relaxed_in": "r²SCAN", "starting_structure": "a calculated one from the Materials Project"}, "values": {"trapping_energy_eV": null}, "ground_state": {"method": "r²SCAN", "program": "our DFT code", "energy_above_hull_meV_per_atom": 7, "magnetic_order": "none"}, "notes_on_the_results": {"notes": ["The supercell has 80 atoms, and its images lie 10.6 Å apart. In that cell, at one mean-value k-point, away from Γ, VASP relaxed three starting distortions with PBEsol, and then with r²SCAN the lowest that stayed localised. In r²SCAN, at that k-point, the undistorted cell's lowest empty orbital is 95% on Zr, counting only what lies within spheres about the atoms, which would miss much of it if it is s-like. The electron's level is the energy of the lowest empty orbital of the distorted, neutral cell.", "The numbers below aren't settled, and the electron may not be trapped at all, since it is spread over many atoms, and bound only by the correction for the cell's size.", "A localised electron gains only 0.01 eV over a free one at the conduction-band bottom, which is too little to tell whether it traps itself. Its level lies 0.54 eV below that edge, and the distortion costs 0.53 eV of that. But little of this electron lies on any one atom. Beside defects, such electrons came out up to 1 eV deeper than in HSE06, so it may really be free. In this small cell the electron is on the verge of spreading out, so these numbers are for the lowest-energy structure in which it stayed localised. The true polaron may be a little wider, with a slightly different energy, and its level's depth is less certain than usual.", "18% of its orbital is on one Zr, with 42% in all on three more Zr nearby. The first Zr's 3 bonds to O, of 2.08 to 2.32 Å, lengthen by 0.03 Å, and its 3 bonds to N, of 2.13 to 2.20 Å, lengthen by 0.01 Å.", "These energies already include pydefect's correction for the cell's small size, mostly for the ions' polarisation beyond it. It lowers the electron's energy by 0.26 eV and deepens its level by 0.48 eV, but those parts depend on the supercell, and only the totals belong to the crystal. The correction uses a high-frequency permittivity of 4.9 to 6.0 by axis, and a static permittivity of 13 to 25 by axis.", "Hopping barrier: 0.00 eV, too small to resolve, since the electron's energy is about as low at a hop's midpoint as at its ends. Four kinds of hop between equivalent sites were calculated. On the easiest route across the crystal, the hardest hop moves the electron 4.05 Å, counted between the atoms that hold most of it. Tunnelling is left out. Hops by way of the other kinds of Zr site weren't calculated, and may be easier. In our one comparison with a measured barrier for an electron, in LiNbO₃, this method's was 0.26 eV too low.", "Another form of this crystal is 4 meV per atom lower, so this one may be unstable to a distortion that this supercell can't hold."]}, "run_times": {"this_property": ["Our DFT code, r²SCAN single point (16 atoms, 48 k-points): 5 s on 4 vCPUs (AMD EPYC 9R45).", "Our DFT code, r²SCAN DFPT Γ-point phonons, permittivity and Born charges with their ground state (16 atoms, 48 k-points, further k-points of its own for the field's response): 45 s on 16 vCPUs (AMD EPYC).", "pydefect, finite-size charge corrections, 7 runs: 2 to 4 s each on 4 vCPUs (Intel Xeon), summing to 23 s."]}}